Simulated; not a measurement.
{"formula": "V2Ga", "space_group": "Cmcm", "property": "plasma frequency and Fermi velocity", "method": {"name": "r²SCAN", "program": "The DFT code and BoltzTraP2 26.3.1", "known_error": "In our tests on 28 metals, its plasma frequencies missed the measured ones by 13% in the median and were mostly too high, most of all in the magnets Fe and FeSn, at 1.7 and 2.6 times the measured."}, "notes": ["BoltzTraP2 interpolated the bands from 890 irreducible k-points. The sums over the Fermi surface are at 300 K, without spin–orbit coupling. The plasma frequency is Drude's, unscreened. All electrons are taken to have one mean free path λ, which isn't calculated. Correlations that make electrons heavier are left out.", "These are the figures of the magnetic order that is given, and can change much with that order."], "caution": "The crystal's structure or ground state is in some doubt; see the notes after the results.", "values": {"plasma_frequency_eV": 3.11, "rms_fermi_velocity_1e5_m_per_s": 2.79, "resistivity_times_mean_free_path_1e-16_ohm_m2": 15.2, "lowest_plasma_frequency_eV": 2.32, "highest_plasma_frequency_eV": 3.86, "resistivity_times_mean_free_path_along_best_axis_1e-16_ohm_m2": 10.1, "resistivity_times_mean_free_path_along_worst_axis_1e-16_ohm_m2": 23.2}, "structure": {"cell": {"a": 4.066, "b": 12.096, "c": 3.345}, "sites": [["V", "4c", 0, 0.0789, 0.25], ["V", "4c", 0, 0.7616, 0.25], ["Ga", "4c", 0, 0.4084, 0.25]], "relaxed_in": "r²SCAN", "starting_structure": "a calculated one from the Alexandria database"}, "ground_state": {"method": "r²SCAN", "program": "dft", "energy_above_hull_meV_per_atom": 44, "magnetic_order": "antiferromagnetic"}, "notes_on_the_results": {"notes": ["The plasma frequency is 3.86 eV along c, 2.96 along b and 2.32 along a, with a root mean square of 3.11. On their own k-mesh, these sums have 0.65 states per eV and atom at the Fermi level.", "The resistivity times λ is 10.1 × 10⁻¹⁶ Ω m² along c, 17.8 along b and 23.2 along a, with a harmonic mean of 15.2.", "The remaining notes are on the crystal's structure and ground state.", "Another structure of this formula, one from OQMD in space group I4/mmm, lies 8 meV per atom below the crystal.", "DFT often gives a metal weak moments that the real one lacks, so this one's may not be real.", "In its magnetic order, a distortion strains the crystal by up to 0.2%, which is averaged out in the structure that is given."]}, "run_times": {"this_property": ["r²SCAN single point with band energies, 6 runs (12 atoms, 528 k-points, spin-polarised): from 32 s (bands at 352 k-points) to 58 s (bands at 445 k-points) on 16 vCPUs, summing to 4.2 min.", "BoltzTraP2, band interpolation and Boltzmann transport, 3 runs (12 atoms, 20 bands): from 8 s (130 irreducible k-points) to 13 s (890 irreducible k-points) on 4 vCPUs (AMD EPYC), summing to 29 s.", "Together these used 69 vCPU-minutes."]}}